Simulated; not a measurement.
{"formula": "Cs2MoS4", "space_group": "Pnma", "property": "surface energy and band edges", "of": {"face": "(1 0 1)", "termination": "2 S, with Cs at 0.34 Å beneath it as cut"}, "method": {"name": "r²SCAN+rVV10 on a slab, with HSE06 for the band edges that are marked so", "program": "dft", "known_error": "In our tests on ten faces, ionisation energies were on average 0.4 eV off in HSE06 and 0.8 in r²SCAN, and up to 1.1 and 1.7 too low (MgO), and seven faces' affinities 0.3 and 0.4 eV off on average, and up to 0.9 and 1.2; the surface energy is untested."}, "notes": ["The band edges are the crystal's own, and leave out the face's states in the gap.", "The cut parts a slightly buckled plane of atoms, and a face that ends in the whole plane can have very different values.", "The cut breaks 17.2 Cs–S (3.52 to 4.03 Å) bonds per nm², for the two new faces together.", "The slab is bare and stoichiometric. A learned potential (PET-OMat) chose its cut and starting positions, from which r²SCAN+rVV10 relaxed it, with its middle held. A reconstruction may have been missed.", "The remaining notes are on the crystal's structure and ground state.", "The gap in r²SCAN+rVV10 is typically 20 to 30% too narrow, by our tests."], "values": {"surface_energy_J_per_m2": 0.27, "ionisation_energy_eV": 5.65, "electron_affinity_eV": 3.69, "ionisation_energy_hse06_eV": 5.99, "electron_affinity_hse06_eV": 3.44, "gap_at_face_eV": 1.51, "filled_surface_states_above_valence_top_eV": 0.46, "tensile_surface_stress_averaged_over_directions_N_per_m": 0.0, "outer_atoms_move_out_from_slab_middle_A": {"S": -0.06}}, "structure": {"cell": {"a": 10.013, "b": 7.2, "c": 12.705}, "sites": [["Cs", "4c", 0.0377, 0.25, 0.168], ["Cs", "4c", 0.3405, 0.25, 0.8962], ["Mo", "4c", 0.2507, 0.25, 0.5786], ["S", "4c", 0.209, 0.25, 0.4097], ["S", "4c", 0.467, 0.25, 0.6073], ["S", "8d", 0.1611, 0.0034, 0.6492]], "relaxed_in": "r²SCAN+rVV10", "starting_structure": "a measured one from the Crystallography Open Database", "slab": {"atoms": 84, "thickness_A": 23.6, "surface_cell": {"a": 7.2, "b": 16.18, "gamma": 90.0}}}, "ground_state": {"method": "r²SCAN+rVV10", "program": "dft", "energy_above_hull_meV_per_atom": 0, "magnetic_order": "none"}, "run_times": {"this_property": ["The learned potential PET-OMat, first guess at the structure, which DFT may not use (28 atoms): 12 s on 4 vCPUs (AMD EPYC).", "The learned potential PET-OMat, screening and relaxations of candidate slabs, 3 runs (at most 128 atoms): from 2.1 min (1 face) to 14 min (13 faces) on 16 vCPUs (AMD EPYC), summing to 19 min.", "r²SCAN+rVV10 relaxation in a fixed cell (28 atoms, 6 k-points, cell with vacuum, 5 steps): 73 s on 4 vCPUs (Intel Xeon 6975P-C).", "r²SCAN+rVV10 relaxation in a fixed cell, 5 runs (cell with vacuum): from 24 s (56 atoms, 6 k-points, 4 steps) to 59 s (84 atoms, 6 k-points, 5 steps) on 16 vCPUs (AMD EPYC), summing to 3.2 min.", "r²SCAN+rVV10 single point, 4 runs (28 atoms): from 25 s (12 k-points) to 36 s (4 k-points, cell with vacuum) on 4 vCPUs, summing to 1.9 min.", "r²SCAN+rVV10 single point, 8 runs: from 10 s (28 atoms, 24 k-points) to 55 s (84 atoms, 6 k-points, cell with vacuum) on 16 vCPUs, summing to 3.7 min.", "r²SCAN+rVV10 single point with band energies, 4 runs: from 9 s (28 atoms, 18 k-points, bands at 1 k-point) to 1.8 min (84 atoms, 6 k-points, bands at 14 k-points, cell with vacuum) on 16 vCPUs (AMD EPYC), summing to 4.2 min.", "r²SCAN+rVV10 single point with band energies (28 atoms, 12 k-points, bands at 1 k-point): 18 s on 4 vCPUs (AMD EPYC).", "HSE06 single point with band energies (28 atoms, 8 k-points, bands at 1 k-point): 26 s on 32 vCPUs (AMD EPYC).", "HSE06 single point, 3 runs (cell with vacuum): from 35 s (28 atoms, 4 k-points) to 81 s (56 atoms, 2 k-points) on 16 vCPUs (AMD EPYC), summing to 3.0 min.", "Together these used 9.4 vCPU-hours.", "These runs were for 3 cuts of its faces together."]}}